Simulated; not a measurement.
{"formula": "MgZnS2", "space_group": "Cm", "property": "Raman spectrum", "method": {"name": "harmonic modes at Γ, from force constants, Born charges and Raman tensors by perturbation theory in r²SCAN, with Placzek's formula for a powder's areas at 532 nm and 300 K, off resonance", "program": "The DFT code, with our own scripts for the modes, their symmetries and their areas", "known_error": "In our tests on 40 insulators, half of 110 measured Raman lines were met within 1.4%, and nine in ten within 7%; the line of largest area was the one that is measured strongest in 8 of 10 crystals (whose spectra we took from memory), and no efficiency was set against a measured one."}, "notes": ["Strongest means of largest area. Widths aren't calculated, and a narrow line may stand taller.", "Only a few kinds of bond are examined in naming a mode's motion, so it may also stretch others.", "Stability away from Γ wasn't calculated.", "The remaining notes are on the crystal's structure and ground state.", "The gap in r²SCAN is typically 20 to 30% too narrow, by our tests."], "values": {"lines_allowed_by_symmetry": 21, "strongest_line_cm-1": 97, "strongest_line_percent_of_area": 23, "strongest_line_efficiency_1e-9_per_cm_per_sr": 16, "total_efficiency_1e-9_per_cm_per_sr": 68, "lines": [{"frequency_cm-1": 75, "symmetry": "A″", "area_percent_of_strongest": 5, "kinetic_energy_and_motion": "Zn 64%, S 28%"}, {"frequency_cm-1": 78, "symmetry": "A′", "area_percent_of_strongest": 6, "kinetic_energy_and_motion": "Zn 56%, S 32%"}, {"frequency_cm-1": 97, "symmetry": "A′", "area_percent_of_strongest": 51, "kinetic_energy_and_motion": "Zn 42%, S 34%, Mg 24%"}, {"frequency_cm-1": 97, "symmetry": "A′", "area_percent_of_strongest": 100, "kinetic_energy_and_motion": "S 36%, Zn 35%, Mg 29%"}, {"frequency_cm-1": 98, "symmetry": "A″", "area_percent_of_strongest": 52, "kinetic_energy_and_motion": "S 40%, Mg 31%, Zn 29%"}, {"frequency_cm-1": 102, "symmetry": "A″", "area_percent_of_strongest": 52, "kinetic_energy_and_motion": "S 44%, Mg 37%, Zn 19%"}, {"frequency_cm-1": 211, "symmetry": "A′", "area_percent_of_strongest": 3, "kinetic_energy_and_motion": "Zn 62%, S 23%, Mg 15%"}, {"frequency_cm-1": 232, "symmetry": "A′", "area_percent_of_strongest": 22, "kinetic_energy_and_motion": "Zn 54%, S 32%; stretches Zn–S"}, {"frequency_cm-1": 250, "symmetry": "A′", "area_percent_of_strongest": 18, "kinetic_energy_and_motion": "S 54%, Zn 29%, Mg 17%; stretches Zn–S"}, {"frequency_cm-1": 260, "symmetry": "A″", "area_percent_of_strongest": 16, "kinetic_energy_and_motion": "S 76%, Zn 23%; stretches Zn–S"}, {"frequency_cm-1": 264, "symmetry": "A′", "area_percent_of_strongest": 14, "kinetic_energy_and_motion": "S 72%, Zn 26%; stretches Zn–S"}, {"frequency_cm-1": 270, "symmetry": "A″", "area_percent_of_strongest": 5, "kinetic_energy_and_motion": "S 77%, Zn 23%; stretches Zn–S"}, {"frequency_cm-1": 303, "symmetry": "A′", "area_percent_of_strongest": 6, "kinetic_energy_and_motion": "S 89%; stretches Zn–S"}, {"frequency_cm-1": 309, "symmetry": "A′", "area_percent_of_strongest": 2, "kinetic_energy_and_motion": "S 95%"}, {"frequency_cm-1": 312, "symmetry": "A′", "area_percent_of_strongest": 23, "kinetic_energy_and_motion": "S 91%; stretches Zn–S"}, {"frequency_cm-1": 336, "symmetry": "A′", "area_percent_of_strongest": 14, "kinetic_energy_and_motion": "Mg 57%, S 43%; stretches Mg–S"}, {"frequency_cm-1": 348, "symmetry": "A′", "area_percent_of_strongest": 10, "kinetic_energy_and_motion": "Mg 53%, S 47%; stretches Mg–S"}, {"frequency_cm-1": 351, "symmetry": "A″", "area_percent_of_strongest": 6, "kinetic_energy_and_motion": "Mg 53%, S 47%; stretches Mg–S"}, {"frequency_cm-1": 360, "symmetry": "A′", "area_percent_of_strongest": 8, "kinetic_energy_and_motion": "Mg 64%, S 36%; stretches Mg–S"}, {"frequency_cm-1": 360, "symmetry": "A′", "area_percent_of_strongest": 10, "kinetic_energy_and_motion": "Mg 66%, S 34%; stretches Mg–S"}, {"frequency_cm-1": 360, "symmetry": "A″", "area_percent_of_strongest": 10, "kinetic_energy_and_motion": "Mg 55%, S 45%; stretches Mg–S"}], "optical_modes_by_where_symmetry_allows_them": {"Raman and infrared": "14A′ + 7A″"}, "mean_electronic_permittivity": 4.52}, "structure": {"cell": {"a": 14.416, "b": 3.909, "c": 6.788, "beta": 117.96}, "sites": [["Mg", "2a", 0, 0, 0], ["Mg", "2a", 0.2449, 0, 0.9081], ["Zn", "2a", 0.494, 0, 0.4919], ["Zn", "2a", 0.7488, 0, 0.4172], ["S", "2a", 0.0535, 0, 0.7088], ["S", "2a", 0.3083, 0, 0.3136], ["S", "2a", 0.5636, 0, 0.2397], ["S", "2a", 0.8093, 0, 0.8012]], "relaxed_in": "r²SCAN", "starting_structure": "a calculated one from the Alexandria database"}, "ground_state": {"method": "r²SCAN", "program": "dft", "energy_above_hull_meV_per_atom": 28, "magnetic_order": "none"}, "notes_on_the_results": {"notes": ["A spectrum might not resolve the strongest and the lines at 96.9 and 97.7 cm⁻¹. As one line, they would have an efficiency of 31.8 × 10⁻⁹ per cm and steradian, but only vibrations that symmetry makes equal count as one line here.", "In the vibration at 97 cm⁻¹, with the largest move of an atom taken as 0.1 Å, the first-order changes of length include −0.02 to +0.03 Å for Zn–S (2.33 to 2.37 Å long, and changing most at 2.36).", "For the three strongest lines, the sites with at least 15% of the kinetic energy are: Zn1 (30%), S4 (21%) and Mg1 (19%) in the A′ line at 97 cm⁻¹; S4 (36%), Mg2 (31%) and Zn2 (28%) in the A″ line at 98 cm⁻¹; S3 (40%), Mg1 (36%) and Zn1 (18%) in the A″ line at 102 cm⁻¹. An element's sites are numbered in the structure's order.", "Polar modes are given at their transverse frequencies, with only the Raman area that is scattered within about 15 cm⁻¹ of those. Their longitudinal and oblique waves scatter at other frequencies, up to 418 cm⁻¹, and are left out of the lines, the total and the shares."]}, "run_times": {"this_property": ["r²SCAN DFPT Γ-point phonons, permittivity and Born charges with their ground state (8 atoms, 60 k-points, further k-points of its own for the field's response): 20 s on 16 vCPUs (AMD EPYC).", "r²SCAN DFPT Raman tensors and χ⁽²⁾ with their ground state (8 atoms, 48 k-points, 405-point k-mesh for the density and further k-points of its own for the field's response): 87 s on 16 vCPUs (AMD EPYC).", "Together these used 29 vCPU-minutes."]}}